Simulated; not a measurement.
{"formula": "Sc8PtZn2", "space_group": "C2/m", "property": "magnetic moments under pressure", "method": {"name": "r²SCAN, from cells of slightly less and more volume with the shape and atoms relaxed, at 0 K", "program": "dft", "known_error": "In our tests of r²SCAN on three strongly magnetic metals, the net moment's fall with pressure was within 12% of the measured one in two of them, but three times too small in YFe₂, and in 29 crystals whose d ln m/d ln V was 1 or more, another meta-GGA found no magnetic order in half, and typically differed by a factor of two in the rest."}, "notes": ["The values leave out spin–orbit coupling."], "caution": "The crystal's structure or ground state is in some doubt; see the notes after the results.", "values": {"log_moment_slope_with_log_volume": 1.84, "hydrostatic_bulk_modulus_GPa": 72.0}, "structure": {"cell": {"a": 16.175, "b": 4.796, "c": 6.408, "beta": 110.46}, "sites": [["Sc", "4i", 0.0922, 0, 0.446], ["Sc", "4i", 0.1648, 0, 0.9681], ["Sc", "4i", 0.3028, 0, 0.6966], ["Sc", "4i", 0.4768, 0, 0.2197], ["Pt", "2a", 0, 0, 0], ["Zn", "4i", 0.3221, 0, 0.2991]], "relaxed_in": "r²SCAN", "starting_structure": "a calculated one from the Alexandria database"}, "ground_state": {"method": "r²SCAN", "program": "dft", "energy_above_hull_meV_per_atom": 62, "magnetic_order": "ferromagnetic", "kind_of_order_is_decided_in_this_method": false}, "notes_on_the_results": {"notes": ["With 2% less and more volume (steps of 0.02 in ln V), and the shape and atoms relaxed, in the same magnetic order, the pressure changes by +1.50 and −1.38 GPa, which is a bulk modulus of 72.0 GPa. Each 1% of volume changes a by 0.37%, b by 0.34% and c by 0.20%, and the angles too.", "The integral of the spin density's size, which is 0.16 μB per atom, changes by −3.97% when squeezed and by +3.38% when stretched, so d ln m/d ln V is 1.84. The net moment changes by −0.048 and +0.038 μB per formula unit.", "The remaining notes are on the crystal's structure and ground state.", "The magnetic order is undecided, since the lowest states are too close to rank with confidence. DFT often gives a metal weak moments that the real one lacks, so this one's may not be real."]}, "run_times": {"this_property": ["r²SCAN relaxation in a fixed cell, 9 runs (11 atoms, 384 k-points, spin-polarised): from 45 s (3 steps) to 3.1 min (4 steps) on 16 vCPUs, summing to 16 min."]}}